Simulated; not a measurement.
{"material": "Ir(001) on NaCl(110) (rock salt structure)", "family": "metal films on oxides and halides", "design": {"metal": "Ir(001)", "substrate": "NaCl(110)"}, "interface": "Ir(001) on NaCl(110) (rock salt structure)", "metal_structure": "fcc", "model": "A clean film on a clean face, at 0 K. It is strained to a common cell with at least six of its atoms to a layer, and never to a smaller one or a multiple of that, even where the two lattices match, so it usually meets the face at many different sites. The work of adhesion is the work to part them, or twice the metal's surface energy if that is less. The contact angle follows from it by the Young–Dupré equation.", "method": "r²SCAN+rVV10 with PAW at 450 eV, in the DFT code. The learned potential PET-MAD searched for the face's reconstruction and the film's placing, and DFT relaxed the lowest that it found, with the ceramic's lower half held and the film's outer layers rigid. There is no dipole correction. Each material's crystal and surface energy, and an insulator's band edges, were calculated once beforehand, and aren't among this design's timed runs.", "check_against_measurements": {"summary": "The work of adhesion was compared with published wetting, mostly read at second hand (Harding 1970, Ogino 1973, Li 1992, Gladkikh 2015, and others). Nearly all is of liquid drops, whose works were divided by 0.78, the median ratio of the liquids' measured tensions to the calculated surface energies. On 46 pairs, changes were 0.73 J/m² off, against 0.84 for predicting none, but changes of substrate alone were no better than predicting none, and Fe, Co and Ni on silica came out about 1 J/m² too low. So the least change is supported only for a change of metal. A single contact angle, fitted to all pairs, does better, at 0.60. Pairs that reacted in the laboratory were left out, though some are allowed here, such as Ti on MgO. The angle was not scored, and the height and the barrier are unchecked. Three pairs that were found later, on Y₂O₃ and BaTiO₃, were missed by 0.4 to 0.6 J/m², and leave those figures nearly as they are. Only 16 of the listed crystals were compared, so the rest are unchecked, as are films of Sb, Bi and compounds.", "properties": {"work of adhesion": {"bar": "missed, with an error in a change of 0.73 J/m² where at most 0.45 was allowed, and 73% of signs right where 80% were needed", "least_change_taken_as_resolved": "0.8 J/m²"}}, "failed": {"a work of adhesion's change between two substrates": "an error in a change of 0.68 J/m², against a bar of 0.45 and 0.60 for predicting no change"}}, "work_of_adhesion_J_per_m2": 0.84, "work_to_part_J_per_m2": 0.84, "work_to_part_before_sides_relax_J_per_m2": 0.93, "work_to_part_by_PET_MAD_J_per_m2": 0.31, "given_back_as_sides_relax_J_per_m2": {"film": 0.06, "ceramic": 0.03}, "contact_angle_degrees": 140, "metal_surface_energy_J_per_m2": 3.55, "ceramic_surface_energy_mean_of_both_faces_J_per_m2": 0.47, "first_layer_above_highest_ceramic_atom_angstrom": 2.57, "first_layer_to_nearest_ceramic_atom": {"Ir–Na": {"least_angstrom": 2.86, "mean_angstrom": 3.51, "film_atoms": 6, "film_atoms_near_the_least": 2, "near_means_within_angstrom": 0.35}, "Ir–Cl": {"least_angstrom": 2.53, "mean_angstrom": 3.39, "film_atoms": 6, "film_atoms_near_the_least": 2, "near_means_within_angstrom": 0.35}}, "in_the_top_angstrom_of_a_cell_of_the_bare_face": "1 Cl and 1 Na", "area_angstrom2": 43.8, "film_principal_strains": [0.0267, -0.032], "angle_as_laid_between_film_shortest_in_plane_bond_and_face_shortest_repeat_degrees": 0.0, "k_mesh": [5, 3, 1], "electron_barrier_with_HSE06_edges_eV": 2.78, "ceramic_HSE06_gap_on_its_mesh_eV": 6.65, "barrier_range_over_the_middle_atoms_eV": 0.13, "barrier_definition": "The bulk's HSE06 conduction edge, lined up on the electrostatic potential at the slab's middle atoms, less the slab's r²SCAN+rVV10 Fermi level. The range is the span of those atoms' line-ups. That span is between single sites of a thin, relaxed slab, and isn't the mean's error. In 173 test designs the innermost atoms alone moved the mean by at most about 0.25 eV.", "bulk_HSE06_and_r2SCAN_edges_seconds_on_16_CPUs": 3, "structure_relaxed_by_PET_MAD": {"cell_angstrom": [[0.0, 5.567, 0.0], [-7.873, 0.0, 0.0], [0.0, 0.0, 27.299]], "elements": ["Na", "Na", "Cl", "Cl", "Na", "Na", "Cl", "Cl", "Na", "Na", "Cl", "Cl", "Na", "Na", "Cl", "Cl", "Na", "Na", "Cl", "Cl", "Ir", "Ir", "Ir", "Ir", "Ir", "Ir", "Ir", "Ir", "Ir", "Ir", "Ir", "Ir", "Ir", "Ir", "Ir", "Ir", "Ir", "Ir", "Ir", "Ir", "Ir", "Ir", "Ir", "Ir"], "positions_angstrom": [[-1.974, 2.788, 5.679], [-5.91, 2.788, 5.679], [-1.961, 5.567, 5.5], [-5.898, 5.567, 5.5], [-3.927, 0.002, 7.423], [-7.864, 0.002, 7.423], [-3.937, 2.784, 7.505], [-0.0, 2.784, 7.505], [-1.968, 2.784, 9.481], [-5.905, 2.784, 9.481], [-1.968, 0.0, 9.481], [-5.905, 0.0, 9.481], [-3.94, -0.012, 11.41], [-0.005, -0.012, 11.496], [-3.938, 2.771, 11.444], [-0.002, 2.773, 11.469], [-1.953, 2.764, 13.336], [-5.92, 2.767, 13.328], [-2.13, 5.544, 13.519], [-5.778, 5.547, 13.516], [-5.322, 5.479, 16.015], [-2.665, 5.481, 16.018], [-7.928, 5.481, 16.128], [-5.303, 8.269, 16.142], [-2.683, 8.27, 16.141], [-7.929, 8.269, 16.105], [-6.617, 6.872, 17.964], [-3.995, 6.84, 17.938], [-1.373, 6.872, 17.964], [-6.616, 4.105, 17.966], [-3.994, 4.146, 17.934], [-1.373, 4.103, 17.965], [-5.308, 5.488, 19.882], [-2.684, 5.488, 19.882], [-7.932, 5.488, 19.882], [-5.308, 8.271, 19.882], [-2.684, 8.271, 19.882], [-7.932, 8.271, 19.882], [-6.62, 6.879, 21.799], [-3.996, 6.879, 21.799], [-1.371, 6.879, 21.799], [-6.62, 4.096, 21.799], [-3.996, 4.096, 21.799], [-1.371, 4.096, 21.799]]}, "structure_relaxed_by_DFT": {"cell_angstrom": [[0.0, 5.567, 0.0], [-7.873, 0.0, 0.0], [0.0, 0.0, 27.299]], "elements": ["Na", "Na", "Cl", "Cl", "Na", "Na", "Cl", "Cl", "Na", "Na", "Cl", "Cl", "Na", "Na", "Cl", "Cl", "Na", "Na", "Cl", "Cl", "Ir", "Ir", "Ir", "Ir", "Ir", "Ir", "Ir", "Ir", "Ir", "Ir", "Ir", "Ir", "Ir", "Ir", "Ir", "Ir", "Ir", "Ir", "Ir", "Ir", "Ir", "Ir", "Ir", "Ir"], "positions_angstrom": [[-1.974, 2.788, 5.679], [-5.91, 2.788, 5.679], [-1.961, 5.567, 5.5], [-5.898, 5.567, 5.5], [-3.927, 0.002, 7.423], [-7.864, 0.002, 7.423], [-3.937, 2.784, 7.505], [-0.0, 2.784, 7.505], [-1.968, 2.784, 9.481], [-5.905, 2.784, 9.481], [-1.968, 0.0, 9.481], [-5.905, 0.0, 9.481], [-3.943, -0.017, 11.433], [-0.009, -0.016, 11.53], [-3.936, 2.766, 11.436], [-0.004, 2.768, 11.45], [-1.941, 2.758, 13.353], [-5.932, 2.758, 13.34], [-2.127, 5.532, 13.497], [-5.79, 5.532, 13.484], [-5.317, 5.491, 15.967], [-2.678, 5.49, 15.969], [-7.931, 5.486, 16.087], [-5.308, 8.275, 16.133], [-2.689, 8.274, 16.13], [-7.933, 8.272, 16.093], [-6.618, 6.858, 17.901], [-3.996, 6.83, 17.881], [-1.374, 6.86, 17.899], [-6.619, 4.118, 17.902], [-3.996, 4.15, 17.88], [-1.374, 4.115, 17.901], [-5.308, 5.489, 19.836], [-2.684, 5.489, 19.836], [-7.933, 5.489, 19.836], [-5.308, 8.272, 19.836], [-2.684, 8.272, 19.836], [-7.933, 8.272, 19.836], [-6.621, 6.88, 21.754], [-3.996, 6.88, 21.754], [-1.372, 6.88, 21.754], [-6.621, 4.097, 21.754], [-3.996, 4.097, 21.754], [-1.372, 4.097, 21.754]]}, "run_times": ["search of a film's placings with PET-MAD (44 atoms): 46 s on 16 vCPUs (AMD EPYC).", "r²SCAN+rVV10 relaxation of a slab, 5 runs (20 to 44 atoms): 13 to 47 s each on 16 vCPUs (AMD EPYC).", "r²SCAN+rVV10 levels of a slab (44 atoms): 25 s on 16 vCPUs (AMD EPYC)."]}